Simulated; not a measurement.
{"material": "Re(0001) on WO₃(010) (monoclinic tungsten trioxide structure)", "family": "metal films on oxides and halides", "design": {"metal": "Re(0001)", "substrate": "WO3(010)"}, "interface": "Re(0001) on WO₃(010) (monoclinic tungsten trioxide structure)", "metal_structure": "hcp", "model": "A clean film on a clean face, at 0 K. It is strained to a common cell with at least six of its atoms to a layer, and never to a smaller one or a multiple of that, even where the two lattices match, so it usually meets the face at many different sites. The work of adhesion is the work to part them, or twice the metal's surface energy if that is less. The contact angle follows from it by the Young–Dupré equation.", "method": "r²SCAN+rVV10 with PAW at 450 eV, in the DFT code. The learned potential PET-MAD searched for the face's reconstruction and the film's placing, and DFT relaxed the lowest that it found, with the ceramic's lower half held and the film's outer layers rigid. There is no dipole correction. Each material's crystal and surface energy, and an insulator's band edges, were calculated once beforehand, and aren't among this design's timed runs.", "check_against_measurements": {"summary": "The work of adhesion was compared with published wetting, mostly read at second hand (Harding 1970, Ogino 1973, Li 1992, Gladkikh 2015, and others). Nearly all is of liquid drops, whose works were divided by 0.78, the median ratio of the liquids' measured tensions to the calculated surface energies. On 46 pairs, changes were 0.73 J/m² off, against 0.84 for predicting none, but changes of substrate alone were no better than predicting none, and Fe, Co and Ni on silica came out about 1 J/m² too low. So the least change is supported only for a change of metal. A single contact angle, fitted to all pairs, does better, at 0.60. Pairs that reacted in the laboratory were left out, though some are allowed here, such as Ti on MgO. The angle was not scored, and the height and the barrier are unchecked. Three pairs that were found later, on Y₂O₃ and BaTiO₃, were missed by 0.4 to 0.6 J/m², and leave those figures nearly as they are. Only 16 of the listed crystals were compared, so the rest are unchecked, as are films of Sb, Bi and compounds.", "properties": {"work of adhesion": {"bar": "missed, with an error in a change of 0.73 J/m² where at most 0.45 was allowed, and 73% of signs right where 80% were needed", "least_change_taken_as_resolved": "0.8 J/m²"}}, "failed": {"a work of adhesion's change between two substrates": "an error in a change of 0.68 J/m², against a bar of 0.45 and 0.60 for predicting no change"}}, "warnings": ["A barrier below about 1 eV may be no barrier at all, since r²SCAN's Fermi level stops near its own conduction edge, which lies up to 0.8 eV below HSE06's.", "There is no Hubbard U, and no spin unless the metal is a magnet, so electrons that pass to the oxide's cations are poorly described."], "caution": "Some of these results are doubtful; see the notes after them.", "work_of_adhesion_J_per_m2": 1.24, "work_to_part_J_per_m2": 1.24, "work_to_part_before_sides_relax_J_per_m2": 4.15, "work_to_part_by_PET_MAD_J_per_m2": 1.19, "given_back_as_sides_relax_J_per_m2": {"film": 0.22, "ceramic": 2.69}, "contact_angle_degrees": 128, "metal_surface_energy_J_per_m2": 3.21, "ceramic_surface_energy_mean_of_both_faces_J_per_m2": 0.78, "first_layer_above_highest_ceramic_atom_angstrom": 1.14, "first_layer_to_nearest_ceramic_atom": {"Re–O": {"least_angstrom": 2.01, "mean_angstrom": 2.27, "film_atoms": 17, "film_atoms_near_the_least": 15, "near_means_within_angstrom": 0.35}, "Re–W": {"least_angstrom": 2.95, "mean_angstrom": 3.41, "film_atoms": 17, "film_atoms_near_the_least": 5, "near_means_within_angstrom": 0.35}}, "in_the_top_angstrom_of_a_cell_of_the_bare_face": "2 O", "area_angstrom2": 110.9, "film_principal_strains": [0.0019, -0.008], "angle_as_laid_between_film_shortest_in_plane_bond_and_face_shortest_repeat_degrees": 19.1, "k_mesh": [4, 2, 1], "electron_barrier_with_HSE06_edges_eV": -0.07, "ceramic_HSE06_gap_on_its_mesh_eV": 3.1, "barrier_range_over_the_middle_atoms_eV": 1.35, "barrier_definition": "The bulk's HSE06 conduction edge, lined up on the electrostatic potential at the slab's middle atoms, less the slab's r²SCAN+rVV10 Fermi level. The range is the span of those atoms' line-ups. That span is between single sites of a thin, relaxed slab, and isn't the mean's error. In 173 test designs the innermost atoms alone moved the mean by at most about 0.25 eV.", "bulk_HSE06_and_r2SCAN_edges_seconds_on_16_CPUs": 1172, "crystals": ["WO₃ is indexed in P21/c, with a = 7.277 Å, b = 7.432 Å, c = 10.402 Å, β = 132.9°, as DFT relaxed it. It started from the Crystallography Open Database's entry 2106382, which PET-MAD relaxed first."], "structure_relaxed_by_PET_MAD": {"cell_angstrom": [[-4.955, 5.329, 0.0], [-10.892, -10.657, 0.0], [0.0, 0.0, 34.27]], "elements": ["O", "O", "O", "O", "O", "O", "O", "O", "O", "O", "W", "W", "O", "O", "W", "W", "W", "W", "O", "O", "W", "W", "O", "O", "O", "O", "O", "O", "O", "O", "O", "O", "O", "O", "O", "O", "O", "O", "O", "O", "O", "O", "W", "W", "O", "O", "W", "W", "W", "W", "O", "O", "W", "W", "O", "O", "O", "O", "O", "O", "O", "O", "O", "O", "O", "O", "O", "O", "O", "O", "O", "O", "O", "O", "W", "W", "O", "O", "W", "W", "W", "W", "O", "O", "W", "W", "O", "O", "O", "O", "O", "O", "O", "O", "O", "O", "O", "O", "O", "O", "O", "O", "O", "O", "O", "O", "W", "W", "O", "O", "W", "W", "W", "W", "O", "O", "W", "W", "O", "O", "O", "O", "O", "O", "O", "O", "O", "O", "Re", "Re", "Re", "Re", "Re", "Re", "Re", "Re", "Re", "Re", "Re", "Re", "Re", "Re", "Re", "Re", "Re", "Re", "Re", "Re", "Re", "Re", "Re", "Re", "Re", "Re", "Re", "Re", "Re", "Re", "Re", "Re", "Re", "Re", "Re", "Re", "Re", "Re", "Re", "Re", "Re", "Re", "Re", "Re", "Re", "Re", "Re", "Re", "Re", "Re", "Re", "Re", "Re", "Re", "Re", "Re", "Re", "Re", "Re", "Re", "Re", "Re", "Re", "Re", "Re", "Re", "Re", "Re"], "positions_angstrom": [[-7.886, 0.267, 5.506], [-13.332, -5.062, 5.506], [-4.631, 2.788, 5.5], [-10.078, -2.541, 5.5], [-6.612, -3.973, 7.449], [-12.058, -9.302, 7.449], [-1.372, -1.205, 7.168], [-6.818, -6.534, 7.168], [-6.393, -1.299, 7.172], [-11.839, -6.628, 7.172], [-2.588, -0.074, 7.977], [-8.034, -5.403, 7.977], [-6.269, 1.454, 7.33], [-11.715, -3.875, 7.33], [-5.461, -2.696, 7.947], [-10.907, -8.024, 7.947], [-4.825, 2.874, 7.171], [-10.271, -2.454, 7.171], [-3.939, -1.248, 7.955], [-9.386, -6.576, 7.955], [-7.607, 0.231, 7.167], [-13.053, -5.098, 7.167], [-3.675, 1.396, 7.634], [-9.122, -3.933, 7.634], [-3.988, -3.794, 7.674], [-9.434, -9.123, 7.674], [-14.489, -6.492, 7.599], [-9.043, -1.163, 7.599], [-5.77, -2.612, 9.642], [-11.216, -7.94, 9.642], [-2.152, -0.018, 9.65], [-7.598, -5.347, 9.65], [-7.35, 0.025, 9.49], [-12.796, -5.304, 9.49], [-5.255, 2.887, 9.48], [-10.701, -2.441, 9.48], [-4.104, -1.154, 11.272], [-9.55, -6.483, 11.272], [-3.635, 1.543, 11.218], [-9.081, -3.785, 11.218], [-3.922, -3.795, 11.185], [-9.368, -9.124, 11.185], [-2.76, -0.066, 11.748], [-8.206, -5.394, 11.748], [-9.214, -1.071, 11.279], [-14.661, -6.399, 11.279], [-5.391, -2.744, 11.793], [-10.837, -8.072, 11.793], [-4.925, 2.899, 11.188], [-10.371, -2.43, 11.188], [-11.989, -9.434, 11.836], [-6.543, -4.106, 11.836], [-7.568, 0.192, 11.204], [-13.015, -5.136, 11.204], [-6.404, 3.903, 11.801], [-11.85, -1.425, 11.801], [-6.691, -1.37, 11.801], [-12.137, -6.699, 11.801], [-6.222, 1.307, 11.624], [-11.668, -4.022, 11.624], [-4.888, -2.607, 13.429], [-10.335, -7.936, 13.429], [-2.996, 0.11, 13.436], [-8.442, -5.219, 13.436], [-8.197, 0.11, 13.567], [-13.643, -5.219, 13.567], [-4.643, 2.722, 13.574], [-10.089, -2.607, 13.574], [-6.496, -4.032, 15.056], [-11.93, -9.379, 15.165], [-1.503, -1.432, 15.11], [-6.954, -6.694, 15.104], [-6.656, -1.42, 15.097], [-12.087, -6.742, 15.084], [-2.412, 0.161, 15.446], [-7.884, -5.119, 15.394], [-6.292, 1.212, 15.261], [-11.754, -4.057, 15.296], [-5.177, -2.48, 15.393], [-10.615, -7.794, 15.508], [-5.12, 2.587, 15.23], [-10.58, -2.693, 15.225], [-4.045, -1.123, 15.594], [-9.46, -6.422, 15.624], [-7.937, -0.039, 15.256], [-13.391, -5.393, 15.262], [-3.67, 1.494, 15.796], [-9.133, -3.794, 15.785], [-3.901, -3.801, 15.789], [-9.346, -9.142, 15.789], [-14.736, -6.511, 15.735], [-9.284, -1.155, 15.689], [-5.747, -2.624, 17.247], [-11.09, -7.844, 17.309], [-2.12, -0.107, 17.267], [-7.499, -5.188, 17.272], [-7.36, -0.255, 17.468], [-12.735, -5.515, 17.391], [-5.493, 2.686, 17.522], [-10.89, -2.15, 17.44], [-3.775, -1.656, 18.784], [-9.338, -6.509, 18.732], [-3.854, 1.048, 19.037], [-9.324, -3.778, 18.654], [-9.224, 0.996, 18.883], [-14.495, -4.096, 18.89], [-2.397, -0.188, 19.093], [-8.166, -5.139, 18.968], [-9.022, -1.46, 19.8], [-14.356, -6.851, 19.1], [-5.227, -2.766, 18.968], [-10.722, -8.008, 19.142], [-4.809, 2.613, 19.147], [-10.641, -2.451, 19.136], [-12.105, -9.38, 19.318], [-6.815, -3.87, 19.698], [-7.72, -0.161, 19.171], [-13.08, -5.286, 19.091], [-6.095, 3.837, 19.951], [-11.794, -1.112, 19.905], [-6.322, -1.366, 19.779], [-11.78, -6.482, 19.958], [-6.726, 1.198, 19.904], [-11.896, -3.799, 19.342], [-4.704, -2.775, 20.966], [-9.546, -7.789, 20.76], [-3.106, -0.41, 20.985], [-9.05, -4.798, 20.876], [-7.542, -3.976, 22.023], [-10.402, -3.726, 22.111], [-12.064, -5.88, 22.003], [-13.638, -7.997, 22.223], [-15.331, -10.073, 22.164], [-17.01, -12.337, 22.033], [-11.495, -1.221, 22.076], [-13.106, -3.415, 22.083], [-14.742, -5.549, 22.163], [-16.379, -7.618, 21.955], [-17.949, -9.838, 22.056], [-8.791, -1.423, 22.01], [-9.289, -6.304, 22.227], [-15.864, -3.069, 22.165], [-17.442, -5.123, 22.259], [-19.093, -7.406, 22.21], [-20.734, -9.692, 22.211], [-7.47, -2.401, 24.159], [-10.181, -2.086, 24.202], [-11.812, -4.292, 24.298], [-13.442, -6.437, 24.285], [-15.1, -8.631, 24.305], [-16.739, -10.865, 24.228], [-11.332, 0.41, 24.255], [-12.899, -1.788, 24.282], [-14.548, -3.964, 24.301], [-16.187, -6.166, 24.308], [-17.802, -8.354, 24.257], [-19.434, -10.559, 24.278], [-9.069, -4.578, 24.291], [-10.753, -6.77, 24.296], [-12.368, -8.964, 24.378], [-18.96, -5.826, 24.33], [-20.589, -8.023, 24.3], [-7.633, -3.962, 26.545], [-10.372, -3.649, 26.545], [-12.003, -5.843, 26.545], [-13.633, -8.037, 26.545], [-15.264, -10.231, 26.545], [-16.895, -12.425, 26.545], [-11.48, -1.141, 26.545], [-13.111, -3.335, 26.545], [-14.742, -5.529, 26.545], [-16.372, -7.723, 26.545], [-18.003, -9.918, 26.545], [-8.741, -1.454, 26.545], [-9.264, -6.156, 26.545], [-15.85, -3.022, 26.545], [-17.481, -5.216, 26.545], [-19.111, -7.41, 26.545], [-20.742, -9.604, 26.545], [-7.459, -2.395, 28.77], [-10.198, -2.081, 28.77], [-11.829, -4.276, 28.77], [-13.459, -6.47, 28.77], [-15.09, -8.664, 28.77], [-16.721, -10.858, 28.77], [-11.306, 0.426, 28.77], [-12.937, -1.768, 28.77], [-14.568, -3.962, 28.77], [-16.198, -6.156, 28.77], [-17.829, -8.35, 28.77], [-19.46, -10.544, 28.77], [-9.09, -4.589, 28.77], [-10.72, -6.783, 28.77], [-12.351, -8.977, 28.77], [-18.937, -5.843, 28.77], [-20.568, -8.037, 28.77]]}, "structure_relaxed_by_DFT": {"cell_angstrom": [[-4.955, 5.329, 0.0], [-10.892, -10.657, 0.0], [0.0, 0.0, 34.27]], "elements": ["O", "O", "O", "O", "O", "O", "O", "O", "O", "O", "W", "W", "O", "O", "W", "W", "W", "W", "O", "O", "W", "W", "O", "O", "O", "O", "O", "O", "O", "O", "O", "O", "O", "O", "O", "O", "O", "O", "O", "O", "O", "O", "W", "W", "O", "O", "W", "W", "W", "W", "O", "O", "W", "W", "O", "O", "O", "O", "O", "O", "O", "O", "O", "O", "O", "O", "O", "O", "O", "O", "O", "O", "O", "O", "W", "W", "O", "O", "W", "W", "W", "W", "O", "O", "W", "W", "O", "O", "O", "O", "O", "O", "O", "O", "O", "O", "O", "O", "O", "O", "O", "O", "O", "O", "O", "O", "W", "W", "O", "O", "W", "W", "W", "W", "O", "O", "W", "W", "O", "O", "O", "O", "O", "O", "O", "O", "O", "O", "Re", "Re", "Re", "Re", "Re", "Re", "Re", "Re", "Re", "Re", "Re", "Re", "Re", "Re", "Re", "Re", "Re", "Re", "Re", "Re", "Re", "Re", "Re", "Re", "Re", "Re", "Re", "Re", "Re", "Re", "Re", "Re", "Re", "Re", "Re", "Re", "Re", "Re", "Re", "Re", "Re", "Re", "Re", "Re", "Re", "Re", "Re", "Re", "Re", "Re", "Re", "Re", "Re", "Re", "Re", "Re", "Re", "Re", "Re", "Re", "Re", "Re", "Re", "Re", "Re", "Re", "Re", "Re"], "positions_angstrom": [[-7.886, 0.267, 5.506], [-13.332, -5.062, 5.506], [-4.631, 2.788, 5.5], [-10.078, -2.541, 5.5], [-6.612, -3.973, 7.449], [-12.058, -9.302, 7.449], [-1.372, -1.205, 7.168], [-6.818, -6.534, 7.168], [-6.393, -1.299, 7.172], [-11.839, -6.628, 7.172], [-2.588, -0.074, 7.977], [-8.034, -5.403, 7.977], [-6.269, 1.454, 7.33], [-11.715, -3.875, 7.33], [-5.461, -2.696, 7.947], [-10.907, -8.024, 7.947], [-4.825, 2.874, 7.171], [-10.271, -2.454, 7.171], [-3.939, -1.248, 7.955], [-9.386, -6.576, 7.955], [-7.607, 0.231, 7.167], [-13.053, -5.098, 7.167], [-3.675, 1.396, 7.634], [-9.122, -3.933, 7.634], [-3.988, -3.794, 7.674], [-9.434, -9.123, 7.674], [-14.489, -6.492, 7.599], [-9.043, -1.163, 7.599], [-5.77, -2.612, 9.642], [-11.216, -7.94, 9.642], [-2.152, -0.018, 9.65], [-7.598, -5.347, 9.65], [-7.35, 0.025, 9.49], [-12.796, -5.304, 9.49], [-5.255, 2.887, 9.48], [-10.701, -2.441, 9.48], [-4.104, -1.154, 11.272], [-9.55, -6.483, 11.272], [-3.635, 1.543, 11.218], [-9.081, -3.785, 11.218], [-3.922, -3.795, 11.185], [-9.368, -9.124, 11.185], [-2.76, -0.066, 11.748], [-8.206, -5.394, 11.748], [-9.214, -1.071, 11.279], [-14.661, -6.399, 11.279], [-5.391, -2.744, 11.793], [-10.837, -8.072, 11.793], [-4.925, 2.899, 11.188], [-10.371, -2.43, 11.188], [-11.989, -9.434, 11.836], [-6.543, -4.106, 11.836], [-7.568, 0.192, 11.204], [-13.015, -5.136, 11.204], [-6.404, 3.903, 11.801], [-11.85, -1.425, 11.801], [-6.691, -1.37, 11.801], [-12.137, -6.699, 11.801], [-6.222, 1.307, 11.624], [-11.668, -4.022, 11.624], [-4.888, -2.607, 13.429], [-10.335, -7.936, 13.429], [-2.996, 0.11, 13.436], [-8.442, -5.219, 13.436], [-8.197, 0.11, 13.567], [-13.643, -5.219, 13.567], [-4.643, 2.722, 13.574], [-10.089, -2.607, 13.574], [-6.505, -4.068, 15.109], [-11.933, -9.394, 15.217], [-1.514, -1.443, 15.077], [-6.98, -6.732, 15.08], [-6.682, -1.444, 15.073], [-12.12, -6.774, 15.076], [-2.451, 0.115, 15.436], [-7.913, -5.172, 15.447], [-6.287, 1.202, 15.25], [-11.757, -4.087, 15.282], [-5.22, -2.51, 15.421], [-10.669, -7.83, 15.541], [-5.105, 2.586, 15.234], [-10.576, -2.705, 15.225], [-4.068, -1.125, 15.616], [-9.489, -6.43, 15.673], [-7.938, -0.034, 15.257], [-13.392, -5.381, 15.257], [-3.658, 1.492, 15.797], [-9.134, -3.796, 15.792], [-3.904, -3.794, 15.793], [-9.355, -9.137, 15.794], [-14.756, -6.503, 15.737], [-9.303, -1.144, 15.676], [-5.783, -2.608, 17.268], [-11.149, -7.871, 17.348], [-2.105, -0.163, 17.267], [-7.5, -5.25, 17.306], [-7.363, -0.223, 17.434], [-12.736, -5.508, 17.335], [-5.517, 2.667, 17.49], [-10.877, -2.174, 17.39], [-3.772, -1.686, 18.78], [-9.332, -6.572, 18.759], [-3.921, 0.988, 19.022], [-9.32, -3.827, 18.613], [-9.293, 0.951, 18.856], [-14.502, -4.144, 18.908], [-2.411, -0.208, 19.064], [-8.146, -5.208, 19.021], [-9.001, -1.51, 19.778], [-14.292, -6.896, 19.044], [-5.261, -2.76, 18.992], [-10.705, -8.03, 19.171], [-4.77, 2.617, 19.094], [-10.592, -2.503, 19.077], [-12.151, -9.405, 19.323], [-6.84, -3.849, 19.696], [-7.768, -0.157, 19.134], [-13.04, -5.302, 19.036], [-6.102, 3.811, 19.861], [-11.718, -1.125, 19.847], [-6.331, -1.334, 19.761], [-11.76, -6.439, 19.915], [-6.833, 1.178, 19.935], [-11.898, -3.808, 19.319], [-4.679, -2.766, 20.966], [-9.541, -7.824, 20.768], [-3.074, -0.375, 20.982], [-9.085, -4.752, 20.876], [-7.553, -3.972, 22.027], [-10.412, -3.702, 22.135], [-12.062, -5.855, 22.052], [-13.632, -7.975, 22.203], [-15.337, -10.065, 22.142], [-16.989, -12.349, 22.058], [-11.476, -1.191, 22.08], [-13.114, -3.37, 22.112], [-14.749, -5.526, 22.196], [-16.391, -7.609, 21.924], [-17.975, -9.842, 22.089], [-8.786, -1.437, 22.036], [-9.278, -6.28, 22.21], [-15.868, -3.05, 22.18], [-17.42, -5.105, 22.257], [-19.06, -7.399, 22.195], [-20.743, -9.674, 22.198], [-7.468, -2.384, 24.158], [-10.189, -2.073, 24.203], [-11.817, -4.278, 24.264], [-13.456, -6.436, 24.26], [-15.102, -8.624, 24.235], [-16.735, -10.851, 24.201], [-11.323, 0.432, 24.23], [-12.906, -1.752, 24.251], [-14.556, -3.947, 24.273], [-16.2, -6.158, 24.278], [-17.815, -8.343, 24.231], [-19.446, -10.547, 24.236], [-9.072, -4.559, 24.247], [-10.742, -6.756, 24.261], [-12.379, -8.943, 24.339], [-18.965, -5.814, 24.274], [-20.579, -8.011, 24.244], [-7.631, -3.952, 26.538], [-10.37, -3.639, 26.538], [-12.001, -5.833, 26.538], [-13.632, -8.027, 26.538], [-15.262, -10.221, 26.538], [-16.893, -12.415, 26.538], [-11.478, -1.131, 26.538], [-13.109, -3.325, 26.538], [-14.74, -5.52, 26.538], [-16.37, -7.714, 26.538], [-18.001, -9.908, 26.538], [-8.739, -1.445, 26.538], [-9.262, -6.146, 26.538], [-15.848, -3.012, 26.538], [-17.479, -5.206, 26.538], [-19.109, -7.4, 26.538], [-20.74, -9.594, 26.538], [-7.457, -2.385, 28.763], [-10.196, -2.072, 28.763], [-11.827, -4.266, 28.763], [-13.457, -6.46, 28.763], [-15.088, -8.654, 28.763], [-16.719, -10.848, 28.763], [-11.304, 0.436, 28.763], [-12.935, -1.758, 28.763], [-14.566, -3.952, 28.763], [-16.196, -6.146, 28.763], [-17.827, -8.341, 28.763], [-19.458, -10.535, 28.763], [-9.088, -4.579, 28.763], [-10.718, -6.773, 28.763], [-12.349, -8.968, 28.763], [-18.935, -5.833, 28.763], [-20.566, -8.027, 28.763]]}, "notes_on_the_results": {"known_limit": "The size of a negative barrier is unsure. Such a value says only that this method finds no barrier, with r²SCAN+rVV10's Fermi level above even HSE06's bulk conduction edge. Electrons can then enter the ceramic and bend its bands over 1 to 3 nm, so the value depends on the depth at which it's read, which here is the middle of a thin slab. On TiO₂ and titanates, and less so on NaTaO₃ and WO₃, a negative value may come more from the line-up than from bending, as it depends on which atoms place the edge. Which atoms place the edge correctly wasn't established."}, "run_times": ["search of a film's placings with PET-MAD (196 atoms): 286 s on 16 vCPUs (Intel Xeon).", "r²SCAN+rVV10 relaxation of a slab, 6 runs (68 to 196 atoms): 73 to 2,237 s each on 16 vCPUs (AMD EPYC, Intel Xeon).", "r²SCAN+rVV10 levels of a slab (196 atoms): 228 s on 16 vCPUs (AMD EPYC)."]}